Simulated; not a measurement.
{"case": "Se in place of Ge at the interface of TiGe₂(010) on Ge(001)", "method": "The results below are calculated by density functional theory, and not measured. Each follows the name of its functional. The learned potential PET-MAD relaxed 280 starting structures. From its lowest, undistorted sites and displacements of the best, r²SCAN in our DFT code (PAW, 500 eV, Gaussian smearing of 0.1 eV) relaxed 26 to 0.02 eV/Å on a shifted 3×3 k-mesh, and gave the listed sites' values on 5×5. The slab has a dipole correction. Its two ends are held, at the distance that PET-MAD's relaxation or else the clean cell gave, unless r²SCAN's stress across it was over 0.3 GPa and so reset that. HSE06, also in our DFT code, ran on the whole cell at r²SCAN's structures. Its value is its difference from r²SCAN on 2×2, added to r²SCAN's. Taking that on 2×2 with another shift instead moves the energies and shifts that are given by up to 0.03 eV. For 4 of HSE06's sites our DFT code warned that a state with a gap or unpaired electrons might lie lower, which wasn't pursued. Band edges are the bulk crystal's in the same functional, placed in the cell by the potential at its atoms. A site has spin only where a moment is given. Nothing has spin–orbit coupling.", "check_against_measurements": "This method failed its check against measurements: r²SCAN missed 14 segregation and partition energies at silicides and germanides by 0.46 eV (root mean square), against 0.28 eV for guessing zero, though nearly all of those rest on one study each and about half weren't at equilibrium. Its shifts at the lowest site missed 22 measured changes in the effective barrier, mostly at unknown densities of dopant, by 0.26 eV, against 0.29 eV for guessing no change, and had the right sign for only 11 of the 15 that were 0.1 eV or more. No measurement tested the segregation energy from the semiconductor's interior, which site is lowest, the barriers themselves, or any value in HSE06 or at the lower density.", "numerical_checks": "In 24 cases at contacts, r²SCAN single points in VASP came within 0.08 eV of our DFT code's for one segregation energy each and any shift, and a finer k-mesh moved those by up to 0.04 eV. A longer search found no lower site for that energy but for a form of Se in Si that only a dense sheet can take. A slab thinner by a fifth moved four dopants' energies at one contact by up to 0.07 eV from the semiconductor's interior and 0.13 eV from the metal's.", "limits": "This is one ordered interface at 0 K, with one dopant atom in each cell. It has no steps, dislocations, vacancies, clusters or second phases, which can dominate a real sample, and nothing tests whether so much of the dopant would dissolve.", "interface": "Calculated figures here are r²SCAN's, unless another method is named. TiGe₂ (C54, space group Fddd, with a = 8.62, b = 5.04 and c = 8.75 Å before straining) is laid with its (010) face on Ge(001), and its [1 0 0] direction along the semiconductor's [3 1 0]. The semiconductor has r²SCAN's own lattice, and the contact is strained to fit it, by +4.1% along that direction and +2.6% across it. That leaves it under a mean tension of 5.4 GPa, which a relaxed film lacks. That stress lowers a dopant's energy inside the contact by about 0.17 eV for each 5 Å³ that it adds, and does the opposite for one that shrinks the crystal. This orientation was picked because it fits a small cell, and needn't be the one in which a real film grows. The Ge ends in a plane of 5 Ge, with 1 bond between those atoms. The next plane has 2 Ge and 1 Ti, and the one over it 3 Ge and 2 Ti. At the interface, 3 Ge and 1 Ti lie off the contact's own sites, and are counted with it. The bonds from the semiconductor to the contact, up to 1.2 times the sum of the covalent radii, are 10 Ge–Ti of 2.63 to 3.35 Å and 5 Ge–Ge of 2.53 to 2.79 Å. The slab has 30 Å of the semiconductor under 16 Å of the contact. The contact's far face is held on the strained crystal's sites, and is covered by 2 hydrogen atoms, since it turned magnetic when bare. The clean slab is calculated without spin, though r²SCAN would give that face moments of up to 0.3 μB an atom. Hydrogen closes every bond of the semiconductor's far face. The learned potential PET-MAD searched over where each crystal ends and how the two lie, with single atoms of Ti and Ge added or removed, and r²SCAN relaxed 10 of its lowest structures. The lowest of those was taken. Short anneals with that potential then found no lower arrangement of the same atoms. The search may have missed a lower structure, and kept only abrupt ones, so any mixing or further reaction of the two crystals is left out. The structure wasn't compared with a measured one.", "definitions": "The segregation energy is that of the cell with Se on the lowest site found at the interface, less that with it on the lowest found in one side's interior, both in place of Ge. It is negative where the dopant prefers the interface, which reaches from about 3.7 Å under the boundary to 3.3 Å over it. The boundary is the height at which Ge, below, meets TiGe₂. The energies in sites count from that lowest site at the interface. Every cell is neutral and has one dopant, so in an interior too the dopants form a sheet. Its carriers can pass to the other side, 1 to 2 nm away, so that reference isn't a bulk crystal's at a set Fermi level. The shift is the doped cell's barrier for electrons less the clean cell's, from the electrostatic potential at the deep atoms of each side, so that it includes any band bending in the first 1 to 2 nm. The barrier for holes changes by as much the other way. A barrier lies between the Fermi level and a band edge of bulk Ge, and is negative where the Fermi level is in that band. Se was also tried in place of Ti or as an interstitial, with DFT only where the potential put that near the lowest. Sites that replace different atoms are compared at the chemical potentials that the crystals Ge and TiGe₂ set.", "warnings": ["In r²SCAN the fit leaves TiGe₂ under a mean tension of 5.4 GPa, which can move a misfitting dopant's energy there by tenths of an eV from a relaxed film's.", "There is no value at a lower density, so how far the results are from a lone dopant's is untested.", "Some of these results are doubtful; see the notes after them."], "dopant_density_in_1e14_per_cm2": 1.24, "segregation_energy_eV": {"from the interior of Ge": {"r2SCAN": -2.68, "HSE06": -2.76}, "from the interior of TiGe₂": {"r2SCAN": -0.88, "HSE06": -0.92}}, "electron_barrier_shift_eV": {"r2SCAN": 0.02, "HSE06": 0.02}, "lowest_site_at_the_interface": {"relaxed_in": "r2SCAN", "place": "the first atomic layer of TiGe₂", "sort": "in place of Ge", "height_over_the_boundary_A": 0.5, "neighbours": "3 Ti at 2.53 to 2.58 Å", "replaces_atom": 151, "moved_off_that_site_A": 0.4}, "partition_energy_eV": {"inside TiGe₂ less inside Ge": {"r2SCAN": -1.81, "HSE06": -1.83}}, "barriers_eV": {"r2SCAN": {"clean": {"for electrons": 0.32, "for holes": 0.03}, "doped": {"for electrons": 0.34, "for holes": 0.01}}, "HSE06": {"clean": {"for electrons": 0.59, "for holes": 0.16}, "doped": {"for electrons": 0.61, "for holes": 0.14}}}, "sites": [{"relaxed_in": "r2SCAN", "place": "the interior of Ge", "sort": "in place of Ge", "height_over_the_boundary_A": -16.1, "neighbours": "4 Ge at 2.63 Å", "replaces_atom": 49, "counts_as_the_interface": false, "energy_eV": {"r2SCAN": 2.68, "HSE06": 2.76}, "raises_the_upper_ends_levels_against_the_lowers_by_eV": {"r2SCAN": 0.53}}, {"relaxed_in": "r2SCAN", "place": "the seventh atomic layer of Ge", "sort": "in place of Ge", "height_over_the_boundary_A": -9.0, "neighbours": "4 Ge at 2.61 to 2.64 Å", "replaces_atom": 74, "counts_as_the_interface": false, "energy_eV": {"r2SCAN": 2.52}, "raises_the_upper_ends_levels_against_the_lowers_by_eV": {"r2SCAN": 0.46}}, {"relaxed_in": "r2SCAN", "place": "the third atomic layer of Ge", "sort": "in place of Ge", "height_over_the_boundary_A": -3.5, "neighbours": "3 Ge at 2.48 to 2.52 Å", "replaces_atom": 98, "largest_move_of_another_atom_A": 0.8, "counts_as_the_interface": true, "energy_eV": {"r2SCAN": 1.65, "HSE06": 1.56}, "electron_barrier_shift_eV": {"r2SCAN": -0.41, "HSE06": -0.52}}, {"relaxed_in": "r2SCAN", "place": "the first atomic layer of Ge", "sort": "in place of Ge", "height_over_the_boundary_A": -1.0, "neighbours": "2 Ge at 2.49 to 2.52 Å and 1 Ti at 2.52 Å", "replaces_atom": 100, "moved_off_that_site_A": 0.5, "counts_as_the_interface": true, "energy_eV": {"r2SCAN": 0.47}, "electron_barrier_shift_eV": {"r2SCAN": -0.09}}, {"relaxed_in": "r2SCAN", "place": "the first atomic layer of TiGe₂", "sort": "in place of Ge", "height_over_the_boundary_A": 0.5, "neighbours": "3 Ti at 2.53 to 2.58 Å", "replaces_atom": 151, "moved_off_that_site_A": 0.4, "counts_as_the_interface": true, "energy_eV": {"r2SCAN": 0.0, "HSE06": 0.0}, "electron_barrier_shift_eV": {"r2SCAN": 0.02, "HSE06": 0.02}}, {"relaxed_in": "r2SCAN", "place": "the second atomic layer of TiGe₂", "sort": "in place of Ge", "height_over_the_boundary_A": 1.4, "neighbours": "4 Ti at 2.47 to 2.90 Å", "replaces_atom": 123, "counts_as_the_interface": true, "energy_eV": {"r2SCAN": 0.23}, "electron_barrier_shift_eV": {"r2SCAN": 0.02}}, {"relaxed_in": "r2SCAN", "place": "the second atomic layer of TiGe₂", "sort": "in place of Ge", "height_over_the_boundary_A": 1.6, "neighbours": "4 Ti at 2.51 to 2.75 Å", "replaces_atom": 124, "counts_as_the_interface": true, "energy_eV": {"r2SCAN": 0.16}, "electron_barrier_shift_eV": {"r2SCAN": 0.04}}, {"relaxed_in": "r2SCAN", "place": "the third atomic layer of TiGe₂", "sort": "in place of Ge", "height_over_the_boundary_A": 2.6, "neighbours": "4 Ti at 2.56 to 3.02 Å and 2 Ge at 2.58 to 3.02 Å", "replaces_atom": 125, "counts_as_the_interface": true, "energy_eV": {"r2SCAN": 0.41}, "electron_barrier_shift_eV": {"r2SCAN": 0.0}}, {"relaxed_in": "r2SCAN", "place": "the interior of TiGe₂", "sort": "in place of Ge", "height_over_the_boundary_A": 10.1, "neighbours": "5 Ti at 2.63 to 3.00 Å and 2 Ge at 2.80 to 2.82 Å", "replaces_atom": 184, "counts_as_the_interface": false, "energy_eV": {"r2SCAN": 0.88, "HSE06": 0.92}}], "change_in_an_electrons_potential_energy": {"about": "In r²SCAN, with the dopant on that lowest site: the median over the other atoms in slices of 4 Å, against the deep atoms of Ge.", "height_over_the_boundary_A": [-30, -26, -22, -18, -14, -10, -6, -2, 2, 6, 10, 14, 16], "eV": [0.0, 0.0, 0.0, 0.0, 0.0, 0.0, 0.01, 0.01, -0.03, -0.02, -0.02, -0.02, -0.02]}, "structures": {"about": "Cartesian positions in Å, both relaxed in r²SCAN. The doped one has the lowest site at the interface, and began from PET-MAD's relaxed structure. Atoms count from 1.", "cell": [[4.013, 8.0261, 0.0], [-8.0261, 4.013, 0.0], [0.0, 0.0, 62.6344]], "boundary_z": 38.1, "held_atoms": [1, 2, 8, 9, 15, 16, 22, 23, 29, 30, 36, 37, 38, 39, 40, 41, 42, 43, 44, 45, 169, 172, 173, 174, 175, 176, 193, 196, 197, 198, 199, 200, 201, 202], "clean": ["Ge -4.317 3.997 7.883", "Ge -3.966 6.003 9.213", "Ge -1.964 1.995 10.626", "Ge -2.014 4.001 12.040", "Ge 4.006 8.014 13.456", "Ge -0.001 1.995 14.873", "Ge -2.007 10.021 16.292", "Ge -4.317 8.010 7.883", "Ge -3.966 10.017 9.213", "Ge -1.964 6.008 10.626", "Ge -2.014 8.014 12.040", "Ge -0.007 4.001 13.456", "Ge -0.001 6.008 14.874", "Ge -6.020 6.008 16.291", "Ge 3.709 8.010 7.883", "Ge 0.047 1.990 9.213", "Ge -1.964 10.021 10.626", "Ge -6.027 4.001 12.040", "Ge -0.007 8.014 13.456", "Ge -0.001 10.021 14.874", "Ge 2.006 6.008 16.291", "Ge -0.304 3.997 7.883", "Ge 0.047 6.003 9.213", "Ge -5.977 6.008 10.626", "Ge 1.999 4.001 12.040", "Ge -4.020 4.001 13.456", "Ge -4.014 6.008 14.874", "Ge -2.007 1.995 16.292", "Ge -0.304 8.010 7.883", "Ge -3.966 1.990 9.213", "Ge 2.049 6.008 10.626", "Ge 1.999 8.014 12.040", "Ge -4.020 8.014 13.456", "Ge -4.014 10.021 14.874", "Ge -2.007 6.008 16.291", "H -5.823 3.997 7.619", "H -3.665 3.997 6.500", "H -3.666 8.010 6.500", "H -5.823 8.010 7.619", "H 2.203 8.009 7.619", "H -7.678 3.997 6.500", "H 0.348 3.996 6.500", "H -1.811 3.996 7.618", "H -1.810 8.010 7.618", "H 0.349 8.010 6.500", "Ge -6.020 4.001 17.710", "Ge 0.000 8.014 19.128", "Ge 0.000 10.021 20.545", "Ge 2.007 6.007 21.965", "Ge 2.007 8.015 23.382", "Ge -4.010 8.015 24.800", "Ge -4.016 10.021 26.219", "Ge -2.008 6.006 27.638", "Ge -2.018 8.019 29.048", "Ge 0.001 4.002 30.498", "Ge -6.020 8.014 17.710", "Ge -4.013 4.002 19.128", "Ge -4.013 6.008 20.547", "Ge -2.007 1.995 21.964", "Ge -2.006 4.001 23.383", "Ge -4.014 12.027 24.801", "Ge 0.003 1.993 26.221", "Ge -2.008 10.024 27.632", "Ge -6.008 4.004 29.050", "Ge -0.017 8.014 30.459", "Ge 2.006 8.014 17.710", "Ge -4.014 8.014 19.128", "Ge -4.013 10.020 20.546", "Ge -2.005 6.008 21.965", "Ge -2.003 8.015 23.383", "Ge 0.000 4.000 24.803", "Ge 0.001 6.005 26.223", "Ge -6.013 6.011 27.638", "Ge -6.019 8.008 29.071", "Ge -4.001 3.992 30.476", "Ge -2.007 4.001 17.709", "Ge -4.013 12.027 19.128", "Ge 0.000 1.995 20.546", "Ge -2.005 10.020 21.964", "Ge -6.020 4.000 23.383", "Ge 0.003 8.013 24.804", "Ge 0.003 10.022 26.220", "Ge 2.006 6.001 27.644", "Ge 2.003 8.010 29.054", "Ge -4.011 8.012 30.490", "Ge -2.007 8.014 17.710", "Ge 0.000 4.001 19.128", "Ge 0.001 6.008 20.546", "Ge -6.020 6.007 21.965", "Ge -6.019 8.014 23.384", "Ge -4.013 4.001 24.800", "Ge -4.011 6.009 26.216", "Ge -2.003 1.994 27.640", "Ge -1.997 4.001 29.061", "Ge -4.005 12.033 30.455", "Ge -0.012 6.030 31.899", "Ge -6.019 6.008 33.293", "Ge 2.021 4.071 34.597", "Ge -4.032 3.972 36.150", "Ge -4.679 6.112 37.391", "Ge -0.001 10.005 31.891", "Ge 2.011 6.103 33.287", "Ge 2.022 8.025 34.861", "Ge -4.071 8.090 36.052", "Ge -3.947 9.937 37.687", "Ge -3.998 5.991 31.902", "Ge -2.025 1.942 33.332", "Ge -1.991 3.926 34.753", "Ge -7.962 3.998 36.287", "Ge 0.751 2.034 37.564", "Ge -4.007 10.044 31.882", "Ge -2.000 5.974 33.351", "Ge -2.002 8.006 34.742", "Ge 0.090 3.965 36.077", "Ge -0.496 5.888 37.532", "Ge -0.013 1.975 31.902", "Ge -2.004 10.008 33.308", "Ge -6.051 3.995 34.725", "Ge -0.050 8.008 36.244", "Ge -0.344 10.064 37.753", "Ti -0.014 3.881 39.415", "Ti -3.162 2.598 40.757", "Ge -3.361 7.160 39.473", "Ge -5.125 4.193 39.696", "Ge -3.938 11.233 40.814", "Ge -6.399 6.238 40.622", "Ti 1.880 7.693 42.160", "Ti -1.082 6.689 43.173", "Ge -5.523 3.022 42.038", "Ge -2.810 8.366 42.038", "Ge -5.832 7.307 43.230", "Ge -4.474 9.988 43.286", "Ti -0.130 3.659 44.441", "Ge -3.470 6.980 44.469", "Ge -4.815 4.372 44.485", "Ti -2.197 9.710 39.639", "Ti -5.111 8.637 40.775", "Ge 2.001 8.142 39.625", "Ge 1.743 5.841 38.697", "Ge -1.727 5.338 40.879", "Ge -0.437 8.145 40.802", "Ti -4.151 5.683 41.913", "Ti -7.201 4.676 43.215", "Ge 0.620 5.046 41.954", "Ge -0.767 2.286 41.853", "Ge 0.185 9.393 43.241", "Ge -2.478 3.963 43.213", "Ti -2.136 9.692 44.517", "Ge -1.471 0.998 44.505", "Ge 1.209 6.349 44.527", "Ge -1.886 2.265 38.481", "Ti -2.751 4.735 38.621", "Ti -3.149 2.679 45.737", "Ge -3.812 11.367 45.736", "Ge -6.510 6.018 45.738", "Ti 1.873 7.686 46.969", "Ti -1.136 6.676 48.206", "Ge -5.481 3.017 46.973", "Ge -2.818 8.325 46.977", "Ge -5.819 7.342 48.217", "Ge -4.470 10.018 48.205", "Ti -0.133 3.666 49.464", "Ti -3.140 2.665 50.707", "Ge -3.474 6.982 49.465", "Ge -4.813 4.366 49.461", "Ge -3.784 11.350 50.739", "Ge -6.511 6.014 50.738", "Ti 1.876 7.683 51.925", "Ti -1.133 6.675 53.171", "Ge -5.412 3.094 51.994", "Ge -2.873 8.256 52.000", "Ge -5.812 7.353 53.171", "Ge -4.481 10.014 53.172", "Ti -0.128 3.669 54.413", "Ge -3.476 7.004 54.413", "Ge -4.807 4.343 54.413", "Ti -5.145 8.658 45.739", "Ge -1.781 5.321 45.715", "Ge -0.474 8.031 45.747", "Ti -4.140 5.678 46.951", "Ti -7.155 4.675 48.215", "Ge 0.546 5.006 46.987", "Ge -0.812 2.326 46.987", "Ge 0.191 9.363 48.213", "Ge -2.468 4.010 48.212", "Ti -2.142 9.683 49.463", "Ti -5.145 8.686 50.708", "Ge -1.475 0.959 49.459", "Ge 1.210 6.379 49.458", "Ge -1.776 5.330 50.738", "Ge -0.495 8.020 50.738", "Ti -4.143 5.674 51.929", "Ti -7.153 4.669 53.171", "Ge 0.606 5.098 51.992", "Ge -0.866 2.237 51.996", "Ge 0.208 9.360 53.171", "Ge -2.475 3.995 53.172", "Ti -2.135 9.689 54.413", "Ge -1.470 0.984 54.413", "Ge 1.213 6.350 54.413", "H -0.134 3.675 56.134", "H -2.142 9.676 56.134"], "doped": ["Ge -4.317 3.997 7.701", "Ge -3.966 6.003 9.031", "Ge -1.965 1.976 10.446", "Ge -2.018 3.979 11.861", "Ge 4.001 7.980 13.279", "Ge -0.008 1.956 14.699", "Ge -2.015 9.971 16.119", "Ge -4.317 8.010 7.701", "Ge -3.966 10.017 9.031", "Ge -1.964 5.989 10.445", "Ge -2.018 7.992 11.861", "Ge -0.012 3.967 13.279", "Ge -0.008 5.969 14.699", "Ge -6.028 5.958 16.118", "Ge 3.709 8.010 7.701", "Ge 0.047 1.990 9.031", "Ge -1.965 10.002 10.446", "Ge -6.031 3.979 11.861", "Ge -0.012 7.980 13.279", "Ge -0.008 9.982 14.699", "Ge 1.998 5.958 16.118", "Ge -0.304 3.997 7.700", "Ge 0.047 6.003 9.030", "Ge -5.978 5.989 10.446", "Ge 1.995 3.979 11.861", "Ge -4.025 3.967 13.280", "Ge -4.021 5.969 14.699", "Ge -2.015 1.945 16.118", "Ge -0.304 8.010 7.701", "Ge -3.966 1.990 9.031", "Ge 2.048 5.989 10.445", "Ge 1.995 7.992 11.861", "Ge -4.025 7.980 13.279", "Ge -4.021 9.982 14.699", "Ge -2.015 5.958 16.118", "H -5.823 3.997 7.436", "H -3.665 3.997 6.318", "H -3.666 8.010 6.318", "H -5.823 8.010 7.437", "H 2.203 8.009 7.437", "H -7.678 3.997 6.318", "H 0.348 3.996 6.318", "H -1.811 3.996 7.436", "H -1.810 8.010 7.436", "H 0.349 8.010 6.318", "Ge -6.030 3.947 17.538", "Ge -0.012 7.949 18.958", "Ge -0.013 9.952 20.378", "Ge 1.992 5.926 21.799", "Ge 1.989 7.929 23.219", "Ge -4.030 7.919 24.638", "Ge -4.037 9.920 26.060", "Ge -2.032 5.894 27.481", "Ge -2.044 7.900 28.895", "Ge -0.017 3.877 30.342", "Ge -6.030 7.960 17.538", "Ge -4.024 3.936 18.958", "Ge -4.026 5.938 20.380", "Ge -2.021 1.914 21.799", "Ge -2.023 3.916 23.220", "Ge -4.032 11.930 24.640", "Ge -0.019 1.892 26.062", "Ge -2.029 9.910 27.476", "Ge -6.034 3.887 28.892", "Ge -0.045 7.881 30.313", "Ge 1.996 7.960 17.538", "Ge -4.025 7.949 18.958", "Ge -4.027 9.951 20.379", "Ge -2.020 5.927 21.800", "Ge -2.021 7.930 23.220", "Ge -0.018 3.904 24.642", "Ge -0.021 5.906 26.065", "Ge -6.035 5.898 27.477", "Ge -6.042 7.892 28.911", "Ge -4.029 3.861 30.319", "Ge -2.017 3.947 17.538", "Ge -4.025 11.961 18.958", "Ge -0.014 1.925 20.378", "Ge -2.020 9.939 21.798", "Ge -6.037 3.915 23.219", "Ge -0.016 7.917 24.643", "Ge -0.017 9.921 26.063", "Ge 1.984 5.892 27.487", "Ge 1.977 7.896 28.905", "Ge -4.039 7.888 30.336", "Ge -2.017 7.960 17.538", "Ge -0.012 3.936 18.958", "Ge -0.013 5.938 20.379", "Ge -6.035 5.926 21.800", "Ge -6.037 7.929 23.220", "Ge -4.031 3.903 24.638", "Ge -4.032 5.907 26.055", "Ge -2.024 1.882 27.486", "Ge -2.019 3.886 28.908", "Ge -4.028 11.909 30.305", "Ge -0.025 5.892 31.759", "Ge -6.043 5.874 33.142", "Ge 2.008 3.926 34.463", "Ge -4.080 3.770 36.021", "Ge -4.737 5.914 37.268", "Ge -0.042 9.872 31.740", "Ge 2.000 5.973 33.165", "Ge 2.007 7.911 34.730", "Ge -4.053 7.907 35.908", "Ge -3.893 9.785 37.506", "Ge -4.029 5.858 31.741", "Ge -2.060 1.802 33.169", "Ge -2.049 3.768 34.594", "Ge -7.989 3.905 36.187", "Ge 0.755 1.957 37.489", "Ge -4.035 9.916 31.735", "Ge -2.032 5.814 33.183", "Ge -2.015 7.833 34.568", "Ge 0.042 3.775 35.887", "Ge -0.410 5.709 37.338", "Ge -0.039 1.852 31.750", "Ge -2.042 9.876 33.171", "Ge -6.093 3.872 34.587", "Ge -0.073 7.843 36.090", "Ge -0.614 9.834 37.505", "Ti -0.060 3.769 39.446", "Ti -3.123 2.768 40.790", "Ge -3.410 7.276 39.520", "Ge -5.097 4.217 39.662", "Ge -3.914 11.265 40.781", "Ge -6.384 6.244 40.642", "Ti 1.906 7.771 42.154", "Ti -1.085 6.746 43.187", "Ge -5.510 3.047 42.037", "Ge -2.772 8.405 41.991", "Ge -5.812 7.356 43.215", "Ge -4.463 10.026 43.254", "Ti -0.115 3.700 44.434", "Ge -3.462 7.014 44.459", "Ge -4.801 4.408 44.469", "Ti -2.170 9.753 39.582", "Ti -5.156 8.756 40.759", "Ge 1.911 7.613 39.583", "Ge 1.821 5.440 38.440", "Ge -1.689 5.432 40.868", "Ge -0.340 8.235 40.736", "Ti -4.137 5.715 41.898", "Ti -7.197 4.708 43.196", "Ge 0.614 5.116 41.953", "Ge -0.765 2.320 41.852", "Ge 0.179 9.440 43.232", "Ge -2.452 4.018 43.198", "Ti -2.141 9.719 44.510", "Ge -1.464 1.046 44.502", "Ge 1.222 6.397 44.517", "Se -2.100 2.516 38.490", "Ti -2.713 4.998 38.586", "Ti -3.139 2.722 45.732", "Ge -3.806 11.401 45.723", "Ge -6.500 6.051 45.725", "Ti 1.882 7.717 46.965", "Ti -1.131 6.704 48.202", "Ge -5.476 3.047 46.965", "Ge -2.813 8.357 46.968", "Ge -5.811 7.367 48.210", "Ge -4.465 10.044 48.199", "Ti -0.127 3.681 49.458", "Ti -3.136 2.682 50.703", "Ge -3.469 7.005 49.460", "Ge -4.811 4.381 49.457", "Ge -3.780 11.363 50.735", "Ge -6.506 6.031 50.733", "Ti 1.880 7.689 51.923", "Ti -1.133 6.675 53.171", "Ge -5.411 3.100 51.992", "Ge -2.869 8.263 51.997", "Ge -5.812 7.353 53.171", "Ge -4.481 10.014 53.172", "Ti -0.128 3.669 54.413", "Ge -3.476 7.004 54.413", "Ge -4.807 4.343 54.413", "Ti -5.136 8.699 45.722", "Ge -1.775 5.358 45.711", "Ge -0.462 8.070 45.735", "Ti -4.130 5.705 46.943", "Ti -7.150 4.702 48.207", "Ge 0.556 5.041 46.977", "Ge -0.802 2.360 46.983", "Ge 0.195 9.386 48.208", "Ge -2.463 4.038 48.207", "Ti -2.134 9.702 49.457", "Ti -5.140 8.705 50.704", "Ge -1.470 0.979 49.455", "Ge 1.214 6.396 49.453", "Ge -1.773 5.343 50.735", "Ge -0.491 8.036 50.734", "Ti -4.139 5.681 51.928", "Ti -7.153 4.669 53.171", "Ge 0.607 5.103 51.988", "Ge -0.862 2.245 51.996", "Ge 0.208 9.360 53.171", "Ge -2.475 3.995 53.172", "Ti -2.135 9.689 54.413", "Ge -1.470 0.984 54.413", "Ge 1.213 6.350 54.413", "H -0.134 3.675 56.134", "H -2.142 9.676 56.134"]}, "notes_on_the_results": {"warnings": ["In r²SCAN the Fermi level of the clean and doped cells lies at or past a band edge of Ge. Carriers then limit the shift, which depends on the method's gap and the slab's thickness.", "In r²SCAN a site about halfway to the interior of Ge differs from the like site there by −0.16 eV, so that reference depends on its depth or its neighbours."]}, "run_times": ["r²SCAN relaxation in our DFT code, 32 runs (202 to 203 atoms): 548 to 1,156 s each on 32 vCPUs (AMD EPYC).", "search of the dopant's sites with the learned potential PET-MAD (202 atoms): 959 s on 16 vCPUs (AMD EPYC).", "r²SCAN single point in our DFT code, 11 runs (2 to 202 atoms): 5 to 304 s each on 16 vCPUs (AMD EPYC).", "r²SCAN single point in our DFT code, 10 runs (202 atoms): 269 to 389 s each on 32 vCPUs (AMD EPYC).", "run in our DFT code that needed a larger machine, 3 runs (202 atoms): 1,065 to 1,221 s each on 32 vCPUs (AMD EPYC).", "r²SCAN single point in our DFT code, 2 runs (202 atoms): 741 to 762 s each on 60 vCPUs (Intel Xeon).", "r²SCAN single point in our DFT code (202 atoms): 6,271 s on 60 vCPUs (Intel Xeon).", "HSE06 single point in our DFT code, 10 runs (202 atoms): 376 to 675 s each on 60 vCPUs (AMD EPYC, Intel Xeon).", "run in our DFT code that needed a larger machine (202 atoms): 503 s on 60 vCPUs (Intel Xeon).", "r²SCAN band edges of a bulk crystal in our DFT code, 2 runs (2 atoms): 6 to 7 s each on 16 vCPUs (AMD EPYC).", "HSE06 band edges of a bulk crystal in our DFT code (2 atoms): 9 s on 16 vCPUs (AMD EPYC)."]}